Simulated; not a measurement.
{"formula": "CaMg2Al9", "space_group": "R-3m", "property": "Bader charges", "method": {"name": "r²SCAN, with Bader's analysis of the density", "program": "our DFT code", "known_error": "In our tests on over 100 crystals, our DFT code's and VASP's mean charges of an element differed by 0.01 e in the median, and by about 0.3 e at most, in perchlorates, where our DFT code's match a calculation with all the electrons."}, "notes": ["Sites are numbered by element in the order of the structure's list, and are given only where an element's atoms differ by 0.05 e or more.", "A Bader charge is not an oxidation state: in a salt it's usually smaller, and in an alloy it also counts how the atoms share the space.", "Our own script averages the atoms' charges, and gives any maximum of the density on a bond between two like atoms of a non-metal or metalloid to those atoms.", "Electrons between the atoms, as in an electride, count as an atom's unless the density has a maximum there."], "values": {"mean_charges_e": {"Ca": 1.32, "Mg": 1.53, "Al": -0.49}, "charges_of_unlike_sites_e": {"Al1": -0.91, "Al2": -0.35, "Al3": -0.46}, "mean_basin_volumes_Å3": {"Ca": 14.4, "Mg": 7.4, "Al": 22.1}}, "structure": {"cell": {"a": 5.476, "c": 26.315}, "sites": [["Ca", "3a", 0, 0, 0], ["Mg", "6c", 0, 0, 0.1449], ["Al", "3b", 0, 0, 0.5], ["Al", "6c", 0, 0, 0.3347], ["Al", "18h", 0.1643, 0.8357, 0.2487]], "relaxed_in": "r²SCAN", "starting_structure": "a calculated one from the Alexandria database"}, "ground_state": {"method": "r²SCAN", "program": "our DFT code", "energy_above_hull_meV_per_atom": 29, "magnetic_order": "none"}, "run_times": {"this_property": ["Our DFT code, r²SCAN single point with Bader charges (12 atoms, 500 k-points): 28 s on 4 vCPUs (AMD EPYC)."]}}